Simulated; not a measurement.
{"formula": "Pb", "space_group": "Fm-3m", "property": "relaxed structure and ground state", "method": {"name": "SCAN", "program": "VASP 6.6.1", "in_general": "The crystal is relaxed with density functional theory in VASP, a plane-wave PAW code, using SCAN, a meta-GGA functional, with spin. DFT starts from a learned potential's guess (PET-MAD or PET-OMat) where that lies near the starting structure, and from the starting structure too where the guess goes far. A few collinear magnetic orders are tried wherever a moment survives, and the relaxation keeps the starting symmetry unless such an order lowers it. All this is at 0 K, for perfectly ordered crystals, without zero-point energy, spin–orbit coupling, a Hubbard U or long-range dispersion forces. VASP gives the energies, forces and stresses, and our own optimiser moves the atoms and the cell, with the stress corrected for the finite cutoff."}, "values": {"volume_Å3_per_atom": 30.67, "density_g_per_cm3": 11.22, "formation_energy_eV_per_atom": 0.0, "band_gap_eV": 0.0, "magnetic_order": "none"}, "structure": {"cell": {"a": 4.969}, "sites": [["Pb", "4a", 0, 0, 0]], "relaxed_in": "SCAN", "starting_structure": "a measured one from the Crystallography Open Database", "before_relaxation": {"space_group": "Fm-3m", "cell": {"a": 4.95}, "sites": [["Pb", "4a", 0, 0, 0]]}}, "measured": ["Measured at an unlisted temperature: a = 4.950 Å (Bouad et al., Journal of Solid State Chemistry 173, 189, 2003; COD 1531228). The relaxed volume is 1.2% larger."], "notes_on_the_results": {"notes": ["Relaxed Pb: space group Fm-3m, 1 atom in the primitive cell, 30.67 Å³ per atom, 11.22 g/cm³", "Neighbours: Pb has 12 Pb at 3.51 Å [cuboctahedron].", "Formation energy: 0.000 eV per atom, from fcc Pb (space group Fm-3m).", "Magnetism: no moments survive from a start with parallel spins. The first, coarse run had moments, which died in the relaxation.", "Band gap (SCAN): none, so it is a metal. The density of states at the Fermi level, averaged over about 0.1 eV, is 0.48 per eV per atom."]}, "run_times": {"this_calculation": ["VASP, SCAN single point (1 atom, 5×5×5 k-mesh, spin-polarised, light settings): 18 s on 4 vCPUs (AMD EPYC).", "The learned potential PET-OMat, finite-difference Hessian to precondition DFT's relaxation, 3 runs (1 atom): 9 to 11 s each on 4 vCPUs, summing to 30 s.", "VASP, SCAN relaxation, 3 runs (1 atom, 3 steps): from 78 s (15×15×15 k-mesh) to 95 s (11×11×11 k-mesh, spin-polarised) on 4 vCPUs (Intel Xeon), summing to 4.4 min.", "VASP, SCAN single point with band energies (1 atom, 11×11×11 k-mesh, bands at 132 k-points): 42 s on 4 vCPUs (Intel Xeon).", "Together these used 23 vCPU-minutes."]}}